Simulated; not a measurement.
{"formula": "La2MgMnO6", "space_group": "C2/m", "property": "magnetocrystalline anisotropy and orbital moments", "method": {"name": "r²SCAN with spin–orbit coupling, in the projected form, by second variation", "program": "dft", "known_error": "On insulators with first-row d³ or high-spin d⁵ ions in our tests, it missed the measured anisotropy by up to 0.35 meV per magnetic atom. On eight of those in the DFT code, second variation missed by up to 0.13 meV, which was half of that crystal's measured value, and gave the wrong sign for one with a tiny anisotropy. r²SCAN has no unique form for spins that can tilt. On 60 random magnets with small cells, in the DFT code but with older PAW data and coarser k-meshes, the spin–orbit part in its multicollinear form, which we trust less, differed from the projected form's by a median of 21%, and had the other sign for 6. In the projected form, second variation came within 10% of self-consistent runs for 56 of the 58 of those that had both."}, "notes": ["These values belong to the calculated collinear order, which may well not be the real one, and another order would have others.", "Spin–orbit coupling is added to the collinear state by second variation. In r²SCAN the spin moments within atomic spheres are Mn ±2.47 μB. This calculation leaves out the U, so its moments and gap differ from the ground state's. Without spin–orbit coupling, and on a rough k-mesh, the gap is about 3.0 eV.", "The anisotropy is for 0 K, and includes the dipolar energy. We haven't tested the orbital moments against measurements.", "The remaining notes are on the crystal's structure and ground state.", "In our tests on oxides, the gap in r²SCAN with a U missed measured ones by 0.5 eV on average, and was about as often too wide as too narrow.", "r²SCAN+U can choose the wrong magnetic order, or give one to a crystal that really has none."], "caution": "Some of these results are doubtful; see the notes after them.", "values": {"anisotropy_constant_MJ_per_m3": 0.0044, "anisotropy_energy_meV_per_magnetic_atom": 0.0032, "easy_axis": "[0.17 1 0.05]", "hard_axis": "[−0.06 0.15 1]", "direction_is_clear_of_the_known_error": false, "orbital_moments_μB": {"spins along [0.17 1 0.05]": {"Mn": -0.014}, "spins along [0.87 −0.27 1]": {"Mn": -0.013}}}, "structure": {"cell": {"a": 9.481, "b": 5.462, "c": 5.527, "beta": 125.37}, "sites": [["La", "4i", 0.2496, 0, 0.7446], ["Mg", "2a", 0, 0, 0], ["Mn", "2d", 0, 0.5, 0.5], ["O", "4i", 0.2595, 0, 0.1898], ["O", "8j", 0.0376, 0.2573, 0.2979]], "relaxed_in": "r²SCAN+U (U = 1.7 eV on Mn)", "starting_structure": "a calculated one from the Alexandria database"}, "ground_state": {"method": "r²SCAN+U", "program": "dft", "energy_above_hull_meV_per_atom": 0, "magnetic_order": "antiferromagnetic"}, "notes_on_the_results": {"notes": ["In the calculated order, spins are opposed in 2/3 of the Mn–Mn pairs at 5.47 Å and in half at 5.49 Å. The real crystal's pattern can be another.", "The easiest direction comes out as [0.17 1 0.05]. Spins along [0.87 −0.27 1] cost 0.0032 meV per magnetic atom more, and along [−0.06 0.15 1], the hardest, 0.0288. The barrier between the first two is K = 0.0044 MJ/m³. K is less than semilocal functionals usually miss by in an insulator, so which direction is easier isn't settled. The order has less symmetry than the crystal, and this is for the domain whose spins are reversed by the shortest step along [1 −1 0] and kept by that along [110].", "In meV per magnetic atom, the energy along [0.87 −0.27 1] less that along [0.17 1 0.05] is made of +0.0078 from spin–orbit coupling in second variation and −0.0046 from the dipolar fields between the atoms (without a sample's shape). Half the change in each element's spin–orbit energy is La −0.0001, Mg +0.0000, Mn +0.0082, O −0.0004. That splits what two elements cause together equally between them, and would add up to the first part if second order were exact.", "Orbital moments are means over a site's atoms, projected on orthogonalised (Löwdin) atomic orbitals, in second variation, and positive where parallel to the atom's spin.", "The dipolar part is summed over the spin density of the run without spin–orbit coupling. It leaves out each atom's field on itself, taking an atom to be all the points that lie nearest to it. With touching spheres as the atoms, it would be −0.0043 meV per magnetic atom, in place of −0.0046.", "In its projected form, r²SCAN sees the spin density only along the direction that is being tested, so a tilt of the spins away from that direction has no exchange field.", "The finest k-mesh has 384 points, with a smearing of 0.05 eV. The directions are compared by their free energies at that smearing. The PAW data and the cutoff, of 594 eV, are the defaults of the DFT code."]}, "run_times": {"this_property": ["r²SCAN single point (20 atoms, 48 k-points, spin-polarised): 23 s on 4 vCPUs (Intel Xeon).", "NumPy and SciPy, dipolar sum over the spin density: 8 s on 4 vCPUs (Intel Xeon).", "r²SCAN single point with force-theorem magnetic anisotropy, continued from the converged state, 2 runs (20 atoms, 48 k-points, spin-polarised): 1.7 min and 7.5 min (384-point k-mesh for the non-self-consistent bands) on 4 vCPUs (Intel Xeon).", "Together these used 39 vCPU-minutes."]}}